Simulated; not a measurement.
{"formula": "Zr2TiAgO", "space_group": "P4/mmm", "property": "optical response and colour of a metal", "method": {"name": "r²SCAN", "program": "dft", "known_error": "In our tests on 21 metals, its reflectance near 633 nm missed the measured one by 4 percentage points in the median, but by 19 to 28 in copper, TiN and AuAl₂, and in an earlier test by 38 in VN."}, "notes": ["The spectrum is that of independent particles, without local fields or spin–orbit coupling. The free electrons' damping isn't calculated, but taken as 0.1 eV. The transitions between bands are smeared by 0.1 eV, and their lifetimes, which would smooth peaks and dips, are left out.", "A reflectance is a flat surface's at normal incidence, and the colour is that of its mirror reflection in daylight. They and ε are means over polarisations. The film is free-standing and has that mean ε, and the sunlight is AM1.5G. The sphere is far smaller than the wavelength, and a value for a range is a mean over photon energy.", "r²SCAN puts the filled d bands of Ag too high, so any transitions from them begin too low, in a true metal by some tenths of an eV. These are the figures of the magnetic order that is given, and can change much with that order. The plasma energy and colour can be far off if the moments are false.", "The lowest plasmon is taken as the first energy at which ε₁ rises through zero with an ε₂ under 2, or under 5 if that zero is sharp. The strongest peak of energy loss can lie far higher. Over 8 eV ε₁ often grazes zero, so the plasmon can be many eV wide, and another zero could have counted. Its energy hasn't been tested against measurement.", "The remaining notes are on the crystal's structure and ground state.", "r²SCAN can give a metal moments that are too large, or that the real one lacks, and can choose the wrong order."], "structure": {"cell": {"a": 4.512, "c": 4.049}, "sites": [["Zr", "2e", 0, 0.5, 0.5], ["Ti", "1a", 0, 0, 0], ["Ag", "1c", 0.5, 0.5, 0], ["O", "1b", 0, 0, 0.5]], "relaxed_in": "r²SCAN", "starting_structure": "a calculated one from the Alexandria database"}, "values": {"unscreened_plasma_energy_of_free_electrons_eV": 3.33, "least_unscreened_plasma_energy_over_polarisations_eV": 2.54, "polarisation_of_plasmon_and_onset": "across c", "lowest_plasmon_eV": 13.94, "interband_onset_eV": null, "reflectance_percent": {"450 nm": 53, "550 nm": 53, "633 nm": 56, "650 nm": 55}, "permittivity_at_633_nm": {"ε1": -1.1, "ε2": 22}, "interband_ε2": {"0.5 eV": 61, "0.75 eV": 43, "1 eV": 34, "1.25 eV": 26, "1.5 eV": 23, "2 eV": 21, "3 eV": 12, "5 eV": 6.1}, "plasmonic_quality_−ε1/ε2_at_633_nm": 0.05, "colour_CIELAB": {"L*": 78, "a*": 3, "b*": 1, "C*": 3}, "sunlight_absorbed_by_an_opaque_piece_percent": 42, "daylight_through_a_10_nm_film_percent": 25, "width_of_hyperbolic_range_eV": 0.0, "absorption_of_a_small_sphere_in_water_um2_per_um3": {"400 to 700 nm": 17, "700 to 1350 nm": 5.4}, "mean_interband_ε2_from_800_to_2500_nm": 36}, "ground_state": {"method": "r²SCAN", "program": "dft", "energy_above_hull_meV_per_atom": 103, "magnetic_order": "antiferromagnetic"}, "notes_on_the_results": {"notes": ["The free electrons' plasma energy is 3.33 eV (3.7 across c and 2.5 along c). The plasmon is given for light polarised across c, where the crystal conducts best. That polarisation's ε₁ first rises through zero at 3.41 eV, but with an ε₂ of 8.5 that is too damped to count as a plasmon. The lowest zero that is sharp, or has little loss, is the plasmon at 13.94 eV.", "Up to 8 eV, the mean ε₂ of the transitions between bands has a local peak of 7.7 at 5.4 eV. For light polarised across c, the ε₂ of the transitions between bands is already over 1 at 0.3 eV, the lowest energy that is looked at, so no onset is given. A clear window, in which it stays under 1 just above the plasmon, is looked for only where the plasmon lies under 5 eV.", "The absorption of a small sphere of it in water has no strong, clear peak between 0.5 and 5 eV, but rises to 62 μm² per μm³ by 5 eV. The sphere's plasmon needs ε₁ near −3.5 and a small ε₂.", "From 0.34 eV to 1.85 eV, ε₁ is negative for one polarisation and positive for another, and that is the widest of several such stretches. But to count as hyperbolic it has to be larger in size than ε₂ in both, and no such range is 0.05 eV wide. Within that stretch it comes nearest at 0.81 eV, where ε is −17 + 45i across c and 13 + 35i along c."]}, "run_times": {"this_property": ["r²SCAN single point with independent-particle optics (10 atoms, 512 k-points, 142 bands, k·p interpolation between the k-points, spin-polarised): 3.1 min on 4 vCPUs (Intel Xeon)."]}}